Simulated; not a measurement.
{"formula": "Fe7C3", "space_group": "Pnma", "property": "the elastic constants, and the bulk, shear and Young's moduli", "method": {"name": "small strains, starting from the crystal as relaxed in BLYP", "program": "our DFT code", "run_in": "BLYP", "as_run": ["Our DFT code strained the relaxed crystal, in BLYP."], "in_general": "The cell is strained slightly along each independent direction, its atoms are relaxed, and the elastic constants are read from the stresses, in the ground state's own method and magnetic order. The moduli are Hill's means for a dense polycrystal at 0 K. They say how a perfect crystal gives at first, and nothing of when it yields or breaks. Our DFT code, VASP or ABINIT gives the forces and stresses, and our own scripts fit the constants to them. Outside our DFT code they also relax the atoms, and they correct VASP's stress for its cutoff."}, "notes": ["Our DFT code strained the relaxed crystal, in BLYP."], "caution": "Some of these results are doubtful; see the notes after them.", "structure": {"cell": {"a": 4.618, "b": 6.953, "c": 11.871}, "sites": [["Fe", "4c", 0.0941, 0.25, 0.1273], ["Fe", "4c", 0.2827, 0.25, 0.9111], ["Fe", "4c", 0.3105, 0.25, 0.6956], ["Fe", "8d", 0.0693, 0.0629, 0.3068], ["Fe", "8d", 0.2463, 0.5689, 0.0127], ["C", "4c", 0.4732, 0.25, 0.0633], ["C", "8d", 0.0399, 0.023, 0.8554]], "relaxed_in": "BLYP", "starting_structure": "a calculated one from the Materials Project"}, "values": {"bulk_modulus_in_GPa": 199, "shear_modulus_in_GPa": 72, "Young's_modulus_in_GPa": 192}, "notes_on_the_results": {"notes": ["Elastic constants in GPa (atoms relaxed under strains of about 2%, x along a and y in the plane of a and b): C₁₁ = 302, C₁₂ = 135, C₁₃ = 133, C₂₂ = 329, C₂₃ = 140, C₃₃ = 349, C₄₄ = 91.2, C₅₅ = 83.7, C₆₆ = 29.4.", "A polycrystal, by Hill's mean: bulk modulus 199 GPa, shear modulus 71.6 GPa, Young's modulus 192 GPa, Poisson's ratio 0.34.", "A strain moves atoms by up to 0.09 Å, so a constant may depend on the strain's size."]}, "run_times": {"this_calculation": ["Our DFT code, BLYP relaxation in a fixed cell for the elastic constants, 7 runs (40 atoms, 280 k-points, spin-polarised): from 15 min (5 steps) to 87 min (7 steps) on 16 vCPUs, summing to 3.7 h.", "Our DFT code, BLYP single point for the elastic constants (40 atoms, 280 k-points, spin-polarised): 4.1 min on 16 vCPUs (Intel Xeon).", "Together these used 60 vCPU-hours."]}}